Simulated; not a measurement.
{"formula": "GaCrV2O6", "space_group": "R3", "property": "phonon spectrum", "method": {"name": "harmonic phonons by finite displacements in r²SCAN+U", "program": "The DFT code for the forces and phonopy 4.13 for the interpolation, with our own scripts for the force constants and sums", "known_error": "In our tests of r²SCAN on magnetic insulators, mostly with a U, the highest optical frequency at Γ, without any longitudinal shift, was typically 1% from the measured one and at worst 35% (17 crystals), and the entropy, which lacks the spins' part, up to 22% too low (4)."}, "notes": ["The force constants are from frozen waves at 4 distinct wavevectors, on a superlattice that is at least 10 Å across.", "The LO–TO splitting is from Born charges and ε∞ found by perturbation theory with PBEsol+U, on the crystal as relaxed in PBEsol+U, with a U of 2.8 eV on Cr and 2.4 eV on V, so the longitudinal modes and the highest frequency are less sure than the rest.", "The optical frequencies at Γ are without the shift of the longitudinal modes.", "The sums over the modes are given whether or not the crystal survives to each temperature, and leave out anharmonicity, thermal expansion and the spins' part.", "The forces are those of its calculated ferrimagnetic order at 0 K.", "An instability between the calculated wavevectors could be missed, as could a weak one to a uniform strain.", "The Debye temperature is that of a Debye spectrum with the same mean frequency, and can lie far from the usual one, which rests on the sound waves.", "The dispersion's lines are in the reciprocal axes of the conventional cell, and run from Γ up to the wave that doubles the primitive cell. A point with * is interpolated, which is least sure for the lowest branches, and can make a real mode imaginary. At ζ = 0 the longitudinal modes have their shift for that direction.", "Wavevectors q are in the reciprocal axes of the conventional cell.", "The remaining notes are on the crystal's structure and ground state.", "In our tests on oxides, the gap in r²SCAN with a U missed measured ones by 0.5 eV on average, and was about as often too wide as too narrow.", "r²SCAN+U can choose the wrong magnetic order, or give one to a crystal that really has none."], "caution": "The crystal's structure or ground state is in some doubt; see the notes after the results.", "values": {"has_imaginary_modes": false, "highest_frequency_cm-1": 694, "optical_frequencies_at_gamma_cm-1": [188, 222, 222, 262, 262, 277, 307, 307, 320, 320, 324, 356, 356, 405, 409, 409, 441, 475, 475, 511, 538, 541, 541, 606, 612, 612, 682], "highest_longitudinal_frequency_at_gamma_cm-1": 683, "frequencies_at_zone_boundary_cm-1": {"q = (0, 0, 3/2)": [119, 119, 155, 155, 182, 225, 271, 283, 283, 298, 311, 311, 361, 361, 377, 377, 398, 419, 419, 436, 456, 456, 546, 546, 565, 590, 603, 603, 687, 694], "q = (1/2, 0, 1/2)": [130, 144, 147, 163, 190, 225, 270, 282, 290, 301, 307, 321, 345, 360, 363, 376, 399, 404, 425, 443, 449, 487, 502, 530, 551, 565, 644, 648, 664, 682], "q = (0, 1/2, 1)": [132, 158, 172, 196, 198, 220, 234, 238, 269, 279, 307, 328, 340, 365, 373, 385, 400, 413, 423, 452, 478, 501, 517, 530, 538, 573, 623, 649, 655, 679]}, "dispersion_cm-1": {"(ζ, 0, 0)": {"ζ = 0": [0, 0, 0, 188, 222, 226, 262, 274, 277, 307, 308, 320, 320, 324, 356, 360, 405, 409, 417, 441, 475, 511, 531, 538, 541, 606, 609, 612, 680, 682], "ζ = 3/4*": [113, 126, 168, 181, 198, 213, 244, 269, 281, 300, 306, 321, 353, 361, 374, 379, 388, 408, 427, 445, 460, 493, 515, 542, 550, 574, 614, 629, 677, 688], "ζ = 3/2": [132, 158, 172, 196, 198, 220, 234, 238, 269, 279, 307, 328, 340, 365, 373, 385, 400, 413, 423, 452, 478, 501, 517, 530, 538, 573, 623, 649, 655, 679]}, "(ζ, ζ, 0)": {"ζ = 0": [0, 0, 0, 188, 222, 226, 262, 274, 277, 307, 308, 320, 320, 324, 356, 360, 405, 409, 417, 441, 475, 511, 531, 538, 541, 606, 609, 612, 680, 682], "ζ = 1/3*": [134, 143, 160, 183, 186, 227, 241, 257, 285, 303, 313, 328, 346, 361, 377, 384, 394, 405, 429, 434, 468, 490, 512, 524, 547, 565, 637, 651, 667, 670], "ζ = 1/2": [132, 158, 172, 196, 198, 220, 234, 238, 269, 279, 307, 328, 340, 365, 373, 385, 400, 413, 423, 452, 478, 501, 517, 530, 538, 573, 623, 649, 655, 679]}, "(0, 0, ζ)": {"ζ = 0": [0, 0, 0, 194, 222, 222, 262, 262, 277, 307, 307, 320, 320, 356, 356, 381, 409, 409, 417, 444, 475, 475, 534, 541, 541, 598, 612, 612, 675, 683], "ζ = 3/4*": [72, 74, 140, 187, 195, 195, 267, 272, 274, 306, 309, 343, 350, 353, 363, 368, 395, 403, 425, 446, 460, 474, 542, 546, 549, 595, 608, 608, 681, 690], "ζ = 3/2": [119, 119, 155, 155, 182, 225, 271, 283, 283, 298, 311, 311, 361, 361, 377, 377, 398, 419, 419, 436, 456, 456, 546, 546, 565, 590, 603, 603, 687, 694]}}, "density_of_states": {"bin_width_cm-1": 40, "percent_of_modes": [0, 1, 2, 5, 8, 5, 7, 9, 8, 11, 8, 5, 6, 7, 3, 5, 6, 2]}, "mean_frequency_cm-1": 386, "mean_frequency_by_element_cm-1": {"Ga": 221, "Cr": 305, "V": 295, "O": 458}, "debye_temperature_of_the_mean_frequency_K": 741, "widest_gap_cm-1": 0, "zero_point_energy_meV_per_atom": 71.8, "vibrational_free_energy_meV_per_atom": {"50 K": 72, "100 K": 71, "200 K": 65, "298 K": 52, "600 K": -22, "1000 K": -175}, "vibrational_entropy_J_per_K_mol_atoms": {"50 K": 0.4, "100 K": 2.6, "200 K": 9.2, "298 K": 15.7, "600 K": 30.5, "1000 K": 42.6}, "isochoric_heat_capacity_J_per_K_mol_atoms": {"50 K": 1.3, "100 K": 5.6, "200 K": 14.0, "298 K": 18.5, "600 K": 23.0, "1000 K": 24.2}, "isochoric_specific_heat_at_298_K_J_per_g_K": 0.58, "mean_on_site_force_constant_N_per_m": {"Ga": 250, "Cr": 333, "V": 303, "O": 217}, "rms_displacement_along_one_axis_at_298_K_Å": {"Ga": 0.064, "Cr": 0.057, "V": 0.059, "O": 0.07}, "rms_displacement_along_one_axis_at_0_K_Å": {"Ga": 0.037, "Cr": 0.036, "V": 0.037, "O": 0.052}, "rms_displacement_by_axis_at_298_K_Å": {"Ga": {"c": 0.067, "perpendicular to c": 0.062}, "Cr": {"c": 0.059, "perpendicular to c": 0.056}, "V": {"c": 0.061, "perpendicular to c": 0.058}, "O": {"c": 0.074, "perpendicular to c": 0.067}}}, "structure": {"cell": {"a": 5.023, "c": 13.663}, "sites": [["Ga", "3a", 0, 0, 0], ["Cr", "3a", 0, 0, 0.4925], ["V", "3a", 0, 0, 0.2905], ["V", "3a", 0, 0, 0.7952], ["O", "9b", 0.0315, 0.3586, 0.061], ["O", "9b", 0.032, 0.6729, 0.5616]], "relaxed_in": "r²SCAN+U (U = 1 eV on Cr and 1 eV on V)", "starting_structure": "a calculated one from the Alexandria database"}, "ground_state": {"method": "r²SCAN+U", "program": "dft", "energy_above_hull_meV_per_atom": 32, "magnetic_order": "ferrimagnetic"}, "notes_on_the_results": {"notes": ["The zone's boundary is listed only where a wave doubles the cell. The softest mode there has 41% of its kinetic energy on Ga, 25% on V, 23% on O and 11% on Cr, and moves the atoms mostly perpendicular to c. Ga moves furthest.", "The spectrum has no gap wider than 6 cm⁻¹.", "The remaining notes are on the crystal's structure and ground state.", "In rougher runs, whose k-points may differ, another magnetic order lies only 2.0 meV per Cr or V atom above the one that is given, and has a gap in r²SCAN+U that is about 0.4 eV wider."]}, "run_times": {"this_property": ["r²SCAN+U single point (10 atoms, 6×6×6 k-mesh, spin-polarised): 23 s on 4 vCPUs (AMD EPYC).", "r²SCAN+U single point, 92 runs (spin-polarised): from 16 s (10 atoms, 6×6×6 k-mesh) to 57 s (20 atoms, 108 k-points) on 16 vCPUs (AMD EPYC), summing to 59 min.", "PBEsol+U single point, 5 runs (10 atoms, spin-polarised): from 7 s (4×4×4 k-mesh, light settings) to 21 s (432 k-points) on 4 vCPUs (AMD EPYC), summing to 54 s.", "PBEsol+U search for the lowest filling of the orbitals, 2 runs (10 atoms, 3×3×3 k-mesh, spin-polarised, light settings): 4 to 18 s each on 4 vCPUs (AMD EPYC).", "PBEsol+U relaxation (10 atoms, 98 k-points, spin-polarised, 6 steps): 16 s on 4 vCPUs (AMD EPYC).", "PBEsol+U single point with band energies (10 atoms, 432 k-points, bands at 91 k-points, spin-polarised): 11 s on 16 vCPUs (AMD EPYC).", "PBEsol+U single point with band energies, 2 runs (10 atoms, 432 k-points, spin-polarised): 20 s (bands at 18 k-points) and 22 s (bands at 22 k-points) on 4 vCPUs (AMD EPYC).", "PBEsol+U DFPT permittivity and Born charges with their ground state (10 atoms, 6×6×6 k-mesh, further k-points of its own for the field's response, spin-polarised): 39 s on 16 vCPUs (AMD EPYC).", "phonopy, phonon spectrum and thermal properties from given force constants (10 atoms): 6 s on 4 vCPUs (AMD EPYC).", "phonopy, phonon density of states from given force constants (10 atoms): 4 s on 4 vCPUs (AMD EPYC).", "phonopy, phonon dispersion from given force constants (10 atoms): 1 s on 4 vCPUs (AMD EPYC).", "Together these used 16 vCPU-hours."]}}